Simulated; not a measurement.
{"material": "amorphous Al₀.₆Zr₀.₄O₁.₇ on monolayer MoSe₂", "family": "amorphous insulators on monolayer channels", "design": {"channel": "MoSe2", "host": "Al", "guest": "Zr", "share": 0.4, "nitrogen": 0}, "what": "one cell of amorphous Al₀.₆Zr₀.₄O₁.₇", "formula": "Al24Zr16O68", "method": "Quenched from the melt with the learned potential PET-MAD, which also gave the vibrations, and relaxed with its cell in r²SCAN (our DFT code). The gap with vibrations is from one snapshot, so its difference from the gap at rest is noisy. A gap is at Γ. It passes over one filled level for every 20 anions, and up to as many empty ones that are spread over fewer than ten atoms. The optical permittivity is from r²SCAN in VASP.", "check_against_measurements": {"summary": "This method failed its check, against 20 barriers for holes by photoemission on MoS₂ and WS₂ of one or more layers. A change of insulator was 1.31 eV off (root mean square), where 0.5 was allowed and predicting no change gives 1.28. The values were 1.0 eV off, and the worst, one each of TiO₂ and ZnO, 2.5 eV. Three changes of channel on silica were 0.95 eV off, against 0.57. Six conduction edges by internal photoemission were from 0.4 eV too low to 1.4 eV too high. These figures are from before hydrogen was tethered to the anions in the melt. The channel's gap, which the barrier for electrons subtracts, is unchecked, as are the density, the permittivity and the bonds.", "properties": {}}, "caveats": ["By our own rule, a cell is partly crystallised if its cations' strongest Bragg peak is over half a perfect crystal's. Glassy ones have 0.15 to 0.4 of it, and some lie between.", "The hybrid's gaps of these glasses can miss those of real films by about 2 eV either way. Silica's is 9.9 eV against a measured 8.9 (Afanas'ev and Stesmans, 2000)."], "quench_ps": 14.4, "partly_crystallised": false, "density_g_cm3": 4.136, "optical_permittivity_zz": 3.625, "gap_ev": {"r2scan": 4.171, "hse06": 5.303, "dielectric_dependent_pbe0": 6.333, "dielectric_dependent_pbe0_with_vibrations": 6.315}, "cations": {"Al": {"anions_around": 4.625, "median_bond_angstrom": 1.819}, "Zr": {"anions_around": 6.5, "median_bond_angstrom": 2.12}}, "largest_force_left_ev_angstrom": 0.033, "structure_from_learned_potential": {"lattice_angstrom": [[10.885, 0.0, 0.0], [0.0, 10.885, 0.0], [0.0, 0.0, 10.885]], "sites_fractional": [["Al", 0.0654, 0.9422, 0.1201], ["O", 0.7811, 0.8326, 0.4571], ["O", 0.2569, 0.261, 0.2695], ["Al", 0.2787, 0.0156, 0.6603], ["Zr", 0.857, 0.1004, 0.1154], ["O", 0.4137, 0.884, 0.1452], ["O", 0.3382, 0.1441, 0.5867], ["Zr", 0.2922, 0.5664, 0.4473], ["O", 0.3097, 0.4361, 0.5781], ["O", 0.8805, 0.4085, 0.9152], ["O", 0.0454, 0.7467, 0.4112], ["O", 0.9155, 0.0815, 0.5942], ["O", 0.8082, 0.2869, 0.1422], ["O", 0.3378, 0.7292, 0.9354], ["Zr", 0.3127, 0.7267, 0.7408], ["Al", 0.3049, 0.1773, 0.4172], ["Zr", 0.8103, 0.4024, 0.3158], ["O", 0.1591, 0.9524, 0.5645], ["Al", 0.1452, 0.1982, 0.9966], ["Al", 0.7971, 0.1953, 0.5907], ["O", 0.9233, 0.4872, 0.1575], ["Al", 0.6281, 0.3143, 0.133], ["Al", 0.9401, 0.3476, 0.0573], ["Zr", 0.5017, 0.7546, 0.0212], ["O", 0.615, 0.6022, 0.9597], ["O", 0.5781, 0.1481, 0.1346], ["O", 0.0927, 0.3186, 0.1113], ["Zr", 0.6487, 0.6584, 0.7781], ["O", 0.8097, 0.7076, 0.8799], ["O", 0.2154, 0.5407, 0.8313], ["O", 0.8674, 0.7027, 0.2162], ["O", 0.0235, 0.0945, 0.2164], ["Al", 0.033, 0.9955, 0.6746], ["Al", 0.7049, 0.4577, 0.5763], ["O", 0.7042, 0.4652, 0.7466], ["Zr", 0.7826, 0.6241, 0.0571], ["O", 0.8118, 0.3412, 0.529], ["O", 0.9524, 0.9768, 0.826], ["O", 0.1637, 0.2442, 0.4847], ["Zr", 0.7627, 0.8559, 0.253], ["Al", 0.5914, 0.1312, 0.9688], ["O", 0.1634, 0.8834, 0.2346], ["Al", 0.0557, 0.3698, 0.4753], ["Al", 0.7423, 0.3443, 0.8468], ["Zr", 0.9865, 0.7875, 0.8531], ["Zr", 0.6005, 0.0993, 0.3355], ["O", 0.6357, 0.2955, 0.9602], ["Al", 0.3335, 0.3454, 0.1449], ["O", 0.0847, 0.8175, 0.0104], ["O", 0.3706, 0.3403, 0.7814], ["Zr", 0.0194, 0.6056, 0.2747], ["Al", 0.093, 0.2362, 0.2529], ["Al", 0.553, 0.9316, 0.7477], ["O", 0.0569, 0.3843, 0.6385], ["Al", 0.5532, 0.5454, 0.2623], ["O", 0.9798, 0.6241, 0.704], ["O", 0.1496, 0.8015, 0.7729], ["O", 0.9781, 0.3096, 0.3452], ["O", 0.3518, 0.7544, 0.3771], ["O", 0.9006, 0.9182, 0.1239], ["O", 0.6608, 0.2838, 0.3142], ["O", 0.5763, 0.9178, 0.3166], ["O", 0.5982, 0.6954, 0.3519], ["O", 0.4677, 0.591, 0.7229], ["O", 0.304, 0.0261, 0.3445], ["O", 0.4624, 0.2167, 0.3983], ["O", 0.9323, 0.8568, 0.6324], ["O", 0.383, 0.9036, 0.7063], ["O", 0.4875, 0.3874, 0.1751], ["O", 0.5852, 0.8014, 0.628], ["Zr", 0.0355, 0.4795, 0.8062], ["O", 0.6898, 0.4956, 0.1748], ["O", 0.1919, 0.0471, 0.0648], ["Zr", 0.1938, 0.6436, 0.0173], ["Zr", 0.2021, 0.8547, 0.4138], ["O", 0.7432, 0.0633, 0.9666], ["O", 0.5576, 0.3769, 0.5814], ["O", 0.2461, 0.6966, 0.5701], ["O", 0.5632, 0.8078, 0.8549], ["O", 0.7364, 0.6267, 0.5874], ["O", 0.9076, 0.5411, 0.4211], ["O", 0.7708, 0.0429, 0.2742], ["O", 0.4681, 0.655, 0.1746], ["O", 0.0196, 0.6053, 0.9519], ["O", 0.5221, 0.0568, 0.849], ["O", 0.7826, 0.2117, 0.7562], ["Al", 0.539, 0.3594, 0.417], ["Al", 0.2853, 0.3909, 0.9102], ["O", 0.4406, 0.488, 0.3735], ["O", 0.1346, 0.4925, 0.3974], ["O", 0.2889, 0.4782, 0.0491], ["O", 0.6772, 0.7819, 0.1067], ["Al", 0.6488, 0.7379, 0.4979], ["O", 0.6635, 0.4805, 0.4103], ["Al", 0.8098, 0.0578, 0.8211], ["Al", 0.4411, 0.438, 0.6753], ["Zr", 0.2174, 0.2716, 0.6721], ["Al", 0.4749, 0.7904, 0.2784], ["O", 0.1578, 0.0973, 0.7381], ["O", 0.1408, 0.3165, 0.86], ["O", 0.9724, 0.182, 0.9875], ["O", 0.1776, 0.6351, 0.1984], ["Al", 0.7981, 0.9577, 0.5723], ["O", 0.7187, 0.9696, 0.7175], ["O", 0.3065, 0.2546, 0.0106], ["Zr", 0.923, 0.6917, 0.5453], ["Al", 0.2894, 0.9815, 0.1833], ["O", 0.6999, 0.0893, 0.5066]]}, "structure_after_r2scan": {"lattice_angstrom": [[10.966, 0.057, -0.121], [0.057, 10.904, 0.025], [-0.121, 0.025, 10.729]], "sites_fractional": [["Al", 0.0673, 0.9399, 0.1174], ["O", 0.7824, 0.834, 0.4574], ["O", 0.2593, 0.2601, 0.2713], ["Al", 0.279, 0.0152, 0.6649], ["Zr", 0.8621, 0.1018, 0.1192], ["O", 0.4124, 0.8849, 0.144], ["O", 0.338, 0.1429, 0.5903], ["Zr", 0.288, 0.5671, 0.4348], ["O", 0.3066, 0.4367, 0.5718], ["O", 0.8795, 0.4113, 0.9145], ["O", 0.043, 0.7479, 0.4101], ["O", 0.9166, 0.0823, 0.5978], ["O", 0.8081, 0.2872, 0.1432], ["O", 0.3374, 0.7264, 0.9341], ["Zr", 0.309, 0.7251, 0.738], ["Al", 0.3079, 0.1748, 0.4192], ["Zr", 0.8089, 0.4017, 0.3164], ["O", 0.1582, 0.9533, 0.567], ["Al", 0.1437, 0.199, 0.9969], ["Al", 0.7988, 0.1967, 0.5906], ["O", 0.9203, 0.4874, 0.1563], ["Al", 0.6277, 0.3127, 0.1322], ["Al", 0.9383, 0.3471, 0.0583], ["Zr", 0.501, 0.7575, 0.0191], ["O", 0.6133, 0.6036, 0.9569], ["O", 0.5748, 0.1483, 0.1319], ["O", 0.0904, 0.3176, 0.1139], ["Zr", 0.6468, 0.6603, 0.775], ["O", 0.8107, 0.7038, 0.8792], ["O", 0.2153, 0.5394, 0.8324], ["O", 0.867, 0.704, 0.2127], ["O", 0.0264, 0.0951, 0.2215], ["Al", 0.0356, 0.9954, 0.6792], ["Al", 0.7003, 0.4596, 0.5748], ["O", 0.7016, 0.4673, 0.7458], ["Zr", 0.7801, 0.6219, 0.0561], ["O", 0.8087, 0.3437, 0.5295], ["O", 0.9557, 0.9766, 0.8311], ["O", 0.1646, 0.2421, 0.4817], ["Zr", 0.764, 0.8567, 0.2495], ["Al", 0.5922, 0.1319, 0.9655], ["O", 0.166, 0.8817, 0.2347], ["Al", 0.0575, 0.3679, 0.476], ["Al", 0.7421, 0.3455, 0.846], ["Zr", 0.9856, 0.785, 0.8518], ["Zr", 0.6007, 0.0985, 0.3337], ["O", 0.6361, 0.2961, 0.958], ["Al", 0.3366, 0.342, 0.1483], ["O", 0.0878, 0.8137, 0.0118], ["O", 0.3699, 0.3442, 0.7817], ["Zr", 0.0178, 0.6048, 0.2736], ["Al", 0.0955, 0.2365, 0.2586], ["Al", 0.5556, 0.9334, 0.7457], ["O", 0.0584, 0.3815, 0.6392], ["Al", 0.5546, 0.5466, 0.2636], ["O", 0.9783, 0.6232, 0.7037], ["O", 0.1469, 0.7989, 0.7721], ["O", 0.9759, 0.3085, 0.3468], ["O", 0.3545, 0.7561, 0.3779], ["O", 0.9043, 0.9194, 0.1226], ["O", 0.6623, 0.2806, 0.3141], ["O", 0.5781, 0.9169, 0.3175], ["O", 0.5996, 0.6953, 0.3504], ["O", 0.4651, 0.5936, 0.7185], ["O", 0.3054, 0.0241, 0.3478], ["O", 0.4639, 0.2143, 0.3999], ["O", 0.9333, 0.8562, 0.6365], ["O", 0.3821, 0.8989, 0.7047], ["O", 0.4894, 0.384, 0.179], ["O", 0.588, 0.8068, 0.6262], ["Zr", 0.0357, 0.4794, 0.808], ["O", 0.6879, 0.495, 0.1726], ["O", 0.1896, 0.0467, 0.0641], ["Zr", 0.1983, 0.6427, 0.0229], ["Zr", 0.2028, 0.8525, 0.4177], ["O", 0.7438, 0.0649, 0.969], ["O", 0.5544, 0.3799, 0.5795], ["O", 0.242, 0.6953, 0.5631], ["O", 0.5663, 0.8109, 0.8549], ["O", 0.7344, 0.6278, 0.5851], ["O", 0.9034, 0.5448, 0.4176], ["O", 0.7696, 0.042, 0.2717], ["O", 0.4678, 0.6557, 0.1723], ["O", 0.0259, 0.6027, 0.9553], ["O", 0.521, 0.0597, 0.8433], ["O", 0.7841, 0.213, 0.7574], ["Al", 0.5369, 0.358, 0.4121], ["Al", 0.285, 0.3915, 0.9121], ["O", 0.4377, 0.4895, 0.3708], ["O", 0.1281, 0.4902, 0.3974], ["O", 0.2896, 0.476, 0.0546], ["O", 0.6753, 0.784, 0.1047], ["Al", 0.6496, 0.7434, 0.4958], ["O", 0.659, 0.4795, 0.4058], ["Al", 0.814, 0.0595, 0.825], ["Al", 0.4377, 0.4405, 0.6718], ["Zr", 0.2197, 0.2711, 0.6733], ["Al", 0.4753, 0.7911, 0.2788], ["O", 0.1608, 0.0969, 0.7437], ["O", 0.1414, 0.3167, 0.8607], ["O", 0.9702, 0.1839, 0.9857], ["O", 0.1826, 0.6306, 0.21], ["Al", 0.8001, 0.9588, 0.5753], ["O", 0.7221, 0.9707, 0.7209], ["O", 0.3052, 0.2534, 0.0126], ["Zr", 0.921, 0.693, 0.5424], ["Al", 0.2886, 0.9808, 0.1848], ["O", 0.703, 0.0898, 0.506]]}, "run_times": ["r²SCAN and HSE06 on the channel in our DFT code, 2 runs (3 to 12 atoms): 10 to 58 s each on 16 vCPUs (AMD EPYC).", "melt, quench and vibrations of the glass with PET-MAD, 6 runs (108 atoms): 985 to 3,198 s each on 4 vCPUs (AMD EPYC, Intel Xeon).", "r²SCAN relaxation of the glass in our DFT code, 6 runs (108 atoms): 69 to 282 s each on 16 vCPUs (AMD EPYC, Intel Xeon).", "levels of the glass in our DFT code, once with HSE06 and twice with dielectric-dependent PBE0, 6 runs (108 atoms): 236 to 320 s each on 16 vCPUs (AMD EPYC).", "melt and quench of the film with PET-MAD, 16 runs (147 atoms): 2,376 to 3,524 s each on 4 vCPUs (AMD EPYC).", "relaxation of the sheet on the film with PET-MAD and D3, 16 runs (183 atoms): 466 to 1,079 s each on 4 vCPUs (AMD EPYC).", "r²SCAN+rVV10 relaxation of the stack in our DFT code, 16 runs (183 atoms): 92 to 202 s each on 16 vCPUs (AMD EPYC, Intel Xeon)."]}